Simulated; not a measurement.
{"formula": "Ba2GdGaS5", "space_group": "P-1", "property": "refractive index and optical absorption", "method": {"name": "r²SCAN+rVV10 by independent particles, moved to HSE06's gap, without excitons, local fields, phonons or spin–orbit coupling", "program": "dft", "known_error": "We have no test on magnets, and in our tests on 54 other crystals with direct gaps over 1.2 eV, it missed the refractive index measured below the gap by 3% on average."}, "notes": ["In a magnet one shift for all transitions is crude, and those within an ion's own shell, which colour many such crystals, are missing. r²SCAN+rVV10 misplaces the f levels of Gd, so the transitions from or to them are unreliable.", "The onsets share the error of HSE06's gap. In our tests on 150 semiconductors to which it gave 1 to 4 eV, HSE06 missed the measured gap by 0.3 eV on average, and was up to about 1 eV too narrow in ionic ones.", "Coordinates of k are in the reciprocal axes of the conventional cell.", "The remaining notes are on the crystal's structure and ground state.", "The gap in r²SCAN+rVV10 is typically 20 to 30% too narrow, by our tests.", "r²SCAN+rVV10 can choose the wrong magnetic order, or give one to a crystal that really has none."], "structure": {"cell": {"a": 7.049, "b": 8.428, "c": 9.091, "alpha": 103.73, "beta": 103.11, "gamma": 107.6}, "sites": [["Ba", "2i", 0.1311, 0.4757, 0.2898], ["Ba", "2i", 0.1671, 0.9921, 0.2976], ["Gd", "2i", 0.4961, 0.23, 0.9972], ["Ga", "2i", 0.304, 0.3707, 0.6871], ["S", "2i", -0.0059, 0.242, 0.4945], ["S", "2i", 0.2068, 0.911, 0.9468], ["S", "2i", 0.2122, 0.4066, 0.9217], ["S", "2i", 0.4809, 0.6459, 0.6876], ["S", "2i", 0.4879, 0.1903, 0.6843]], "relaxed_in": "r²SCAN+rVV10", "starting_structure": "a guess, made by putting other elements into another crystal's structure, and relaxing or resizing it with learned potentials"}, "values": {"refractive_index_at_long_wavelengths": 2.26, "electronic_permittivity": 5.12, "refractive_index_at_589_nm": 2.36, "refractive_index_at_589_nm_by_polarisation": {"at 54° from c": 2.34, "at 38° from a": 2.35, "along b": 2.4}, "birefringence_at_long_wavelengths": 0.051, "birefringence_at_589_nm": 0.059, "abbe_number": 18, "onset_of_direct_absorption_at_1_per_μm_eV": 3.7, "onset_above_band_gap_eV": 0.73, "onset_of_direct_absorption_at_10_per_μm_eV": 4.05, "direct_absorption_at_589_nm_per_μm": 0, "efficiency_of_an_ideal_solar_cell_0.5_μm_thick_by_direct_absorption_percent": 0.7}, "ground_state": {"method": "r²SCAN+rVV10", "program": "dft", "energy_above_hull_meV_per_atom": 0, "magnetic_order": "antiferromagnetic"}, "notes_on_the_results": {"notes": ["Every transition is moved up by 0.60 eV, which makes the least direct gap 3.24 eV, as in HSE06. The band gap in HSE06 is 2.98 eV, and without phonons nothing is absorbed between the two.", "The transition across r²SCAN+rVV10's least direct gap, at a point near k = (−0.48, 0.02, 0.39), is weak: its Kane energy 2|p|²/m is 0.02 eV, as a mean over polarisations. The first transition at that point whose mean Kane energy is 1 eV or more lies 1.67 eV higher.", "Direct absorption that is under 1 per μm, but can still matter in a thick piece, begins at the least direct gap of 3.24 eV.", "Some polarisation reaches 1 per μm at 3.64 eV, and at 3.83 eV all of them do, a spread of 0.19 eV. The first polarisation lies at 14° from b and the last at 20° from c, 81° apart.", "Up to 10 eV, the mean ε₂, smoothed by 0.1 eV, has a peak of 9.2 at 7.2 eV.", "Sunlight (AM1.5G) offers 2.0 mA/cm² above the band gap of 2.98 eV, of which a film 500 nm thick on a mirror, with no reflection at its front, absorbs 0.3 by direct transitions. With only the radiative loss of a perfect absorber with that gap, a film's efficiency would be 0.7%."]}, "run_times": {"this_property": ["HSE06 single point with band energies (18 atoms, 18 k-points, bands at 7 k-points, spin-polarised): 3.1 min on 16 vCPUs (Intel Xeon).", "r²SCAN+rVV10 single point with independent-particle optics (18 atoms, 96 k-points, 211 bands, k·p interpolation between the k-points, spin-polarised): 5.6 min on 16 vCPUs (Intel Xeon).", "r²SCAN+rVV10 single point with independent-particle optics (18 atoms, 96 k-points, 1 k-point for the optics, 82 empty bands, spin-polarised): 4.1 min on 16 vCPUs (Intel Xeon).", "Together these used 3.4 vCPU-hours."]}}